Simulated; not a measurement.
{"formula": "Li2In2SiS6", "space_group": "Cc", "property": "the gap in a hybrid whose exact exchange follows the crystal's screening at every distance", "method": {"name": "a range-separated dielectric-dependent hybrid, starting from the crystal as relaxed in r²SCAN", "program": "dft", "run_in": "DD-RSH-CAM with spin–orbit coupling", "in_general": "DD-RSH-CAM (Chen et al., 2018, Phys. Rev. Materials 2, 073803) has full exact exchange at short range, and at long range a share 1/ε∞, by r²SCAN. Elements beyond Ni bring spin–orbit coupling, except beside some lanthanides. Zero-point motion is omitted. On 37 semiconductors without O or Cu, at measured cells, its mean error was 0.16 eV, and plain HSE06's 0.22. Many oxides' gaps are 0.5 to 1 eV too wide. The DFT code gives the permittivity, the screening and the levels. Our own scripts fit the range, and find the band edges, taking levels between the k-mesh's points from a like hybrid of shorter range."}, "notes": ["The DFT code calculated the crystal as relaxed in r²SCAN, with no atom moved, and made its orbitals self-consistent in the dielectric-dependent hybrid DD-RSH-CAM. Here its share of exact exchange falls from 100% at short range to 21.4% at long range, and the rest is PBE's. The share is half way down when two electrons are 0.39 Å apart."], "structure": {"cell": {"a": 12.17, "b": 7.077, "c": 12.15, "beta": 110.04}, "sites": [["Li", "4a", 0, 0.101, 0], ["Li", "4a", 0.2082, 0.2937, 0.6599], ["In", "4a", 0.0218, 0.4022, 0.3093], ["In", "4a", 0.344, 0.0694, 0.0046], ["Si", "4a", 0.2741, 0.2322, 0.2483], ["S", "4a", 0.0159, 0.2545, 0.4916], ["S", "4a", 0.2007, 0.2563, 0.0638], ["S", "4a", 0.2065, 0.0142, 0.7998], ["S", "4a", 0.2259, 0.4768, 0.3226], ["S", "4a", 0.3953, 0.2293, 0.6189], ["S", "4a", 0.4587, 0.2428, 0.3046]], "relaxed_in": "r²SCAN", "starting_structure": "a measured one from the Crystallography Open Database"}, "values": {"band_gap_by_DD-RSH-CAM_in_eV": 4.03, "excess_of_the_least_direct_gap_over_the_band_gap_by_DD-RSH-CAM_in_eV": 0, "electronic_permittivity_by_r²SCAN": 4.68, "inverse_range_of_the_screening_in_Å⁻¹": 1.22}, "notes_on_the_results": {"notes": ["The share at long range is the inverse of the electronic permittivity, which by perturbation theory in r²SCAN is 4.68, the mean of the principal values 4.35, 4.68 and 5.01.", "The inverse range, μ = 1.22 Å⁻¹, is fitted to the screening, as calculated at 2024 wavevectors in the random-phase approximation on r²SCAN's bands.", "Band gap in DD-RSH-CAM, with spin–orbit coupling: 4.03 eV, direct, at Γ. Without the coupling the band gap is the same. The change that the coupling makes was found on a coarser k-mesh."]}, "run_times": {"this_calculation": ["r²SCAN DFPT permittivity and Born charges with their ground state (22 atoms, 32 k-points, further k-points of its own for the field's response): 53 s on 16 vCPUs (AMD EPYC).", "RPA@r²SCAN dielectric matrix at one q-point with its ground state (22 atoms, 3 k-points, 2,051 empty bands, 150 eV screening cutoff): 10 min on 16 vCPUs (Intel Xeon).", "DD-RSH-CAM single point (22 atoms, 24 k-points): 1.9 min on 32 vCPUs (Intel Xeon).", "DD-RSH-CAM single point (22 atoms, 15 k-points): 2.0 min on 16 vCPUs (AMD EPYC).", "DD-RSH-CAM's screened stand-in single point with band energies (22 atoms, 24 k-points, bands at 2 k-points): 95 s on 32 vCPUs (AMD EPYC).", "DD-RSH-CAM's screened stand-in single point with band energies (22 atoms, 15 k-points, bands at 5 k-points): 2.6 min on 16 vCPUs (AMD EPYC).", "r²SCAN+SOC single point with band energies (22 atoms, 15 k-points, with a search for the band edges over many further k-points): 61 s on 16 vCPUs (AMD EPYC).", "DD-RSH-CAM+SOC single point (22 atoms, 15 k-points): 28 min on 16 vCPUs (Intel Xeon).", "Together these used 14 vCPU-hours."]}}